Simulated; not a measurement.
{"formula": "Zr4Ni", "space_group": "P-1", "property": "electric field gradients and quadrupole couplings", "method": {"name": "r²SCAN", "program": "our DFT code", "known_error": "In our tests on 74 crystals, 83 quadrupole couplings of various elements lay typically 10% from the measured ones, and within 25% four times in five, though small ones can be far off."}, "notes": ["The gradients are for atoms at rest. Vzz is the tensor's principal value of largest size. A coupling is the size of eQVzz/h, for the isotope's tabulated quadrupole moment Q (Stone, IAEA, INDC(NDS)-0833, 2021). A site's number counts its element's sites in the structure's order.", "The gradient at Ni is less sure than the known error says. In our repeats of gradients over 0.3 × 10²¹ V/m² that passed our other checks, our DFT code's and VASP's sizes differed by over a quarter at 17 of 48 sites of Ni and 12 of 44 of Ir, against 4% of all others."], "caution": "Some of these results are doubtful; see the notes after them.", "structure": {"cell": {"a": 5.037, "b": 5.583, "c": 8.406, "alpha": 72.56, "beta": 85.79, "gamma": 65.8}, "sites": [["Zr", "2i", 0.081, 0.3695, 0.3708], ["Zr", "2i", 0.2041, 0.2092, 0.0037], ["Zr", "2i", 0.284, 0.8576, 0.7481], ["Zr", "2i", 0.3955, 0.7579, 0.3673], ["Ni", "2i", 0.3231, 0.6434, 0.0845]], "relaxed_in": "r²SCAN", "starting_structure": "a calculated one from the Alexandria database"}, "values": {"sites": {"Zr1": {"Vzz_1e21_V_per_m2": -6.97, "asymmetry": 0.45, "isotope": "91Zr", "quadrupole_coupling_size_MHz": 29.7, "highest_NQR_line_MHz": 8.58}, "Zr2": {"Vzz_1e21_V_per_m2": 6.45, "asymmetry": 0.68, "isotope": "91Zr", "quadrupole_coupling_size_MHz": 27.4, "highest_NQR_line_MHz": 7.66}, "Zr3": {"Vzz_1e21_V_per_m2": 9.83, "asymmetry": 0.53, "isotope": "91Zr", "quadrupole_coupling_size_MHz": 41.8, "highest_NQR_line_MHz": 12.0}, "Zr4": {"Vzz_1e21_V_per_m2": -4.63, "asymmetry": 0.51, "isotope": "91Zr", "quadrupole_coupling_size_MHz": 19.7, "highest_NQR_line_MHz": 5.65}, "Ni": {"Vzz_1e21_V_per_m2": 5.85, "asymmetry": 0.39, "Vzz_axis": "towards a neighbouring Zr", "isotope": "61Ni", "quadrupole_coupling_size_MHz": 22.9, "highest_NQR_line_MHz": 11.7}}}, "ground_state": {"method": "r²SCAN", "program": "our DFT code", "energy_above_hull_meV_per_atom": 48, "magnetic_order": "none"}, "notes_on_the_results": {"notes": ["By Löwdin's projections, Ni's d orbitals hold 8.79 electrons, and dxy + dx²−y² − (dxz + dyz)/2 − dz² is +0.01, with z along the axis of Vzz. These counts move charge from anions to cations, so they compare only between sites with like neighbours, and to about 0.03 electron. A positive imbalance makes Vzz more positive, but uneven p orbitals, which aren't counted, often outweigh it.", "At Zr1, Zr2, Zr3 and Zr4, a coarser mesh of k-points may change the gradient by up to a quarter, or by 0.04 × 10²¹ V/m² where it is small."]}, "run_times": {"this_property": ["Our DFT code, r²SCAN single point with electric field gradients, 2 runs (10 atoms): 39 s (1,001 k-points) and 68 s (2,016 k-points) on 16 vCPUs (AMD EPYC).", "Our DFT code, r²SCAN single point (10 atoms, 486 k-points): 35 s on 16 vCPUs (AMD EPYC).", "Together these used 38 vCPU-minutes."]}}